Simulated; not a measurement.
{"guest": "C", "face": "C54-TiSi₂(111)", "about": "C in place of Si, from the face inwards. That bears on whether it gathers at the face of a growing film of TiSi2, or is buried in it. The face was cut from the crystal with a = 4.81, b = 8.27, c = 8.54 Å, with Si outermost.", "method": "Plane-wave PAW DFT in VASP 6.6.1, with its usual datasets at 450 eV. rev-vdW-DF2 made the structures, from the proposals of the learned potential PET-MAD. RPBE, BEEF-vdW and r²SCAN+rVV10 are single points on those, with all lengths scaled to each one's own lattice. The face is an ideal one, in a small cell with no other defect, and energies are electronic unless they say otherwise. The slab is Ti18Si36, 10.6 Å thick with its lowest 15 atoms held, in a cell of 0.68 nm² by 24.4 Å. Its k-mesh is 3×2 shifted for structures and 5×4 shifted for energies, which are extrapolated from a Gaussian smearing of 0.2 eV, and have a dipole correction. The slab's runs have no spin, and each state was tested for a magnet from one start in rev-vdW-DF2. As the clean slab relaxed, an atom moved by 1.07 Å from the ideal cut. Against rev-vdW-DF2's, lengths are +0.7% in RPBE, -0.1% in BEEF-vdW, -0.4% in r²SCAN+rVV10. The guest is counted from CH4 less 2 H2, in the gas, and the atom that it replaces from solid Si, which needn't be in equilibrium with this compound.", "search": "One Si atom was replaced in each of 4 of its planes. At each site, PET-MAD relaxed 32 starts up to 1.5 Å off the site, and DFT the lowest one or two that stayed within 2.4 Å of it and left the other atoms on theirs. Any structure in which whole planes of the film had slid was set aside, even if lower, since these values are for the unfaulted film. The guest may be lower between the atoms, on top of the face, or where a neighbour has filled the site, none of which is sought here, and nor is any barrier.", "known_errors": ["Our check against measurements, mostly quoted ones, had only lone atoms in pure metals, with no halogen and only two on a lattice site. It added the interstitials' zero-point energies. For the deepest H's energy against the enthalpy of solution in the bulk, in 14 cases (H), rev-vdW-DF2 was off by a mean 0.11 eV (24% of their mean size), and by 21% in the changes between them, which met our mark. The first figure is 42% in RPBE, 52% in BEEF-vdW and 23% in r²SCAN+rVV10. For the face's state against the deepest, beside the enthalpy of segregation, in 15 cases (C, S, Si and H), rev-vdW-DF2 was off by a mean 0.29 eV (23% of their mean size), and by 56% in the changes between them, which missed our mark. The first figure is 25% in RPBE, 25% in BEEF-vdW and 30% in r²SCAN+rVV10. Those on a lattice site were off by 0.70 eV (50%) and 0.75 eV (79%), against measurements that we had marked beforehand as weak.", "In random samples, the differences between a case's states and tops moved by a mean 0.01 eV (1% of their mean size) and at most 0.10 eV, in 174 cases, with two more k-points each way in rev-vdW-DF2. Lone atoms' formation energies then moved by a mean 0.01 eV (1% of their mean size) and at most 0.14 eV, in 171 cases. The Bader charges' grid wasn't tested.", "Our DFT code, a second code with its own datasets, differed on the energies between states and tops by a mean 0.02 eV (1% of their mean size) and at most 0.14 eV, in 122 cases, and in r²SCAN+rVV10 by a mean 0.02 eV (1% of their mean size) and at most 0.15 eV, in 122 cases. It didn't repeat the formation energies.", "On lattice sites, a larger slab moved those differences in rev-vdW-DF2 by a mean 0.11 eV (13% of their mean size) and at most 0.53 eV, in 18 cases, and the formation energies by a mean 0.09 eV (5% of their mean size) and at most 0.59 eV, in 20 cases.", "Between the atoms, a larger slab moved those differences in rev-vdW-DF2 by a mean 0.08 eV (4% of their mean size) and at most 0.37 eV, in 9 cases, and the formation energies by a mean 0.05 eV (4% of their mean size) and at most 0.20 eV, in 9 cases.", "With three times the starts, on the same potential, 1 of 119 states and 1 of 15 tops were new or over 0.05 eV lower."], "sites": [{"site_under_the_outermost_atoms_Å": 0.0, "the_guest_lies": "beside or over the vacancy, rather than in it", "formation_energy_eV": {"rev-vdW-DF2": 2.26, "RPBE": 2.55, "BEEF-vdW": 2.28, "r²SCAN+rVV10": 2.37, "range": "0.29 eV, 12% of their mean size", "signs": "agree"}, "energy_over_that_at_4.4_Å_eV": {"rev-vdW-DF2": -1.6, "RPBE": -1.65, "BEEF-vdW": -1.72, "r²SCAN+rVV10": -1.65, "range": "0.12 eV, 7% of their mean size", "signs": "agree"}, "in_rev-vdW-DF2": {"move_off_the_site_Å": 1.0, "height_over_the_clean_face's_outermost_atoms_Å": -0.7, "nearest_neighbours_Å": {"Si": [1.86, 1.87], "Ti": [2.25, 2.31]}, "bader_charge_e": -2.12, "largest_move_of_a_film_atom_Å": 0.31, "it_and_its_neighbours_Å": "C 0.00 0.00 -0.70; Si -0.11 1.85 -0.46; Si -0.46 -0.38 -2.48; Ti 1.05 -1.98 -0.92; Ti 1.94 0.67 -1.76"}}, {"site_under_the_outermost_atoms_Å": 0.6, "the_guest_lies": "in the site", "formation_energy_eV": {"rev-vdW-DF2": 2.28, "RPBE": 2.65, "BEEF-vdW": 2.39, "r²SCAN+rVV10": 2.5, "range": "0.37 eV, 15% of their mean size", "signs": "agree"}, "energy_over_that_at_4.4_Å_eV": {"rev-vdW-DF2": -1.59, "RPBE": -1.55, "BEEF-vdW": -1.61, "r²SCAN+rVV10": -1.52, "range": "0.09 eV, 6% of their mean size", "signs": "agree"}, "in_rev-vdW-DF2": {"move_off_the_site_Å": 0.68, "height_over_the_clean_face's_outermost_atoms_Å": -0.7, "nearest_neighbours_Å": {"Si": [1.85], "Ti": [2.05, 2.11, 2.2]}, "bader_charge_e": -1.72, "largest_move_of_a_film_atom_Å": 1.46, "it_and_its_neighbours_Å": "C 0.00 0.00 -0.70; Si 0.85 -1.52 -0.08; Ti -1.10 1.35 -1.77; Ti 1.77 1.14 -0.89; Ti -1.68 -1.41 -0.95"}}, {"site_under_the_outermost_atoms_Å": 3.1, "the_guest_lies": "beside or over the vacancy, rather than in it", "formation_energy_eV": {"rev-vdW-DF2": 3.6, "RPBE": 3.95, "BEEF-vdW": 3.76, "r²SCAN+rVV10": 3.75, "range": "0.35 eV, 9% of their mean size", "signs": "agree"}, "energy_over_that_at_4.4_Å_eV": {"rev-vdW-DF2": -0.27, "RPBE": -0.25, "BEEF-vdW": -0.24, "r²SCAN+rVV10": -0.27, "range": "0.03 eV, 12% of their mean size", "signs": "agree"}, "in_rev-vdW-DF2": {"move_off_the_site_Å": 1.59, "height_over_the_clean_face's_outermost_atoms_Å": -2.45, "nearest_neighbours_Å": {"Si": [1.91, 1.96, 1.97]}, "bader_charge_e": -2.21, "largest_move_of_a_film_atom_Å": 0.18, "it_and_its_neighbours_Å": "C 0.00 0.00 -2.45; Si -1.58 0.22 -3.51; Si 0.00 -1.96 -2.33; Si 0.13 0.37 -0.53"}}, {"site_under_the_outermost_atoms_Å": 4.4, "the_guest_lies": "beside or over the vacancy, rather than in it", "formation_energy_eV": {"rev-vdW-DF2": 3.87, "RPBE": 4.2, "BEEF-vdW": 4.0, "r²SCAN+rVV10": 4.02, "range": "0.33 eV, 8% of their mean size", "signs": "agree"}, "in_rev-vdW-DF2": {"move_off_the_site_Å": 1.57, "height_over_the_clean_face's_outermost_atoms_Å": -5.94, "nearest_neighbours_Å": {"Si": [1.95, 1.95, 1.97], "Ti": [2.39]}, "bader_charge_e": -2.21, "largest_move_of_a_film_atom_Å": 0.33, "it_and_its_neighbours_Å": "C 0.00 0.00 -5.94; Si 0.14 -1.94 -5.94; Si 1.10 1.24 -6.97; Si -1.48 0.07 -7.24; Ti -1.25 2.01 -5.61"}}], "doubts": ["Some of these results are doubtful; see the notes after them."], "notes_on_the_results": {"doubts": ["The state at 0.6 Å has one of the film's atoms 1.5 Å off its site, so its energy includes that rearrangement."]}, "run_times": ["a search with the learned potential PET-MAD, 5 runs (54 atoms): 59 to 111 s each on 16 vCPUs (AMD EPYC).", "rev-vdW-DF2 single point on a slab in our DFT code, 5 runs (54 atoms): 26 to 52 s each on 16 vCPUs (AMD EPYC, Intel Xeon).", "r²SCAN+rVV10 single point on a slab in our DFT code, 5 runs (54 atoms): 77 to 108 s each on 16 vCPUs (AMD EPYC)."]}